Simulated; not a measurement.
{"formula": "Cs2Pb2Br5F", "space_group": "Amm2", "property": "spin–orbit splittings at the band edges", "method": {"name": "r²SCAN with spin–orbit coupling", "program": "dft", "known_error": "In our tests on 11 semiconductors with no atom heavier than tellurium, r²SCAN's split-off energies were typically 5% under the measured ones (in Carrier and Wei, arXiv:cond-mat/0403409), while its gaps are usually too narrow, and its spin splittings have had only one test against measurement (Sakano et al., arXiv:1205.3005)."}, "notes": ["The bands, and so the gap, were made self-consistent with spin–orbit coupling, with no atom moved.", "Coordinates of k are in the reciprocal axes of the conventional cell.", "The remaining notes are on the crystal's structure and ground state.", "Without spin–orbit coupling, the gap in r²SCAN+rVV10 of a halide of Tl or Pb is typically about 10% too narrow.", "With spin–orbit coupling a gap in r²SCAN+rVV10 is usually too narrow, so it needn't be nearer the real one than the gap without."], "caution": "The crystal's structure or ground state is in some doubt; see the notes after the results.", "structure": {"cell": {"a": 5.93, "b": 10.305, "c": 11.719}, "sites": [["Cs", "2a", 0, 0, 0], ["Cs", "2a", 0, 0, 0.4361], ["Pb", "4e", 0.5, 0.21, 0.6848], ["Br", "2b", 0.5, 0, 0.2322], ["Br", "4d", 0, 0.2104, 0.7037], ["Br", "4e", 0.5, 0.2052, 0.9476], ["F", "2b", 0.5, 0, 0.6084]], "relaxed_in": "r²SCAN+rVV10", "starting_structure": "a calculated one, made by putting other elements into a structure from the Materials Project or the Crystallography Open Database and relaxing it with the learned potential PET-OMat"}, "values": {"r²SCAN_gap_without_the_coupling_eV": 2.39, "r²SCAN_gap_with_the_coupling_eV": 1.41, "valence_top_at": "near k = (0.49, 0, 0)", "conduction_bottom_at": "near k = (0.5, 0.06, 0)", "valence_spin_splitting_meV": 10, "valence_spin_splitting_coefficient_α_eV_Å": 0.43, "conduction_spin_splitting_meV": 40, "conduction_spin_splitting_coefficient_α_eV_Å": 0.53}, "ground_state": {"method": "r²SCAN+rVV10", "program": "dft", "energy_above_hull_meV_per_atom": 40, "magnetic_order": "none"}, "notes_on_the_results": {"notes": ["Without the coupling, neither edge is a threefold level that lies clear of the other bands, so no split-off energy is given.", "Spins at the valence edge: the band's two branches lie 9.5 meV apart. The edge lies 0.011 Å⁻¹ from the zone-boundary point k = (0.5, 0, 0), where time reversal makes them meet, and 1.6 meV higher than the band there. Near that point they part by 2αk, with a linear coefficient α of 0.43 eV Å along [1 0 0], 0.23 along [0 1 0], and next to nothing at right angles to both. The spins circle round the point at right angles to k, in Rashba's pattern. Their component along any one axis makes up at most 78% of their squared length, with each direction of k weighted by its splitting squared. Rashba's pattern makes up 92% of the spins' squared length, with the same weights.", "Spins at the conduction edge: the band's two branches lie 40 meV apart. The edge lies 0.038 Å⁻¹ from the zone-boundary point k = (0.5, 0, 0), where time reversal makes them meet, and 10 meV lower than the band there. Near that point they part by 2αk, with a linear coefficient α of 0.53 eV Å along [0 1 0], 0.41 along [1 0 0], and next to nothing at right angles to both. The spins turn the opposite way to k as k goes round the point, in Dresselhaus's pattern. Their component along any one axis makes up at most 73% of their squared length, with each direction of k weighted by its splitting squared. But the spin–orbit field that splits the branches keeps less to one axis than the spins do, since they follow it more fully along some axes than along others. The field's share, which is the largest α² over the sum of α² along α's three principal axes, is 63%, and counts as the overall share. Rashba's pattern makes up 5% of the spins' squared length, with the same weights.", "The remaining notes are on the crystal's structure and ground state.", "The crystal's relaxation moved far from the starting structure."]}, "run_times": {"this_property": ["r²SCAN single point, 2 runs (10 atoms): 13 s (32 k-points) and 22 s (120 k-points) on 4 vCPUs (Intel Xeon).", "r²SCAN single point with band energies, 2 runs (10 atoms, 32 k-points): 23 s (bands at 15 k-points) and 31 s (bands at 47 k-points) on 4 vCPUs (Intel Xeon).", "r²SCAN+SOC single point with band energies (10 atoms, 32 k-points, with a search for the band edges over many further k-points): 53 s on 16 vCPUs (Intel Xeon).", "Together these used 20 vCPU-minutes."]}}